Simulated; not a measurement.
{"formula": "K2Mg(CO3)2", "space_group": "R-3m", "property": "the elastic constants, and the bulk, shear and Young's moduli", "method": {"name": "small strains, starting from the crystal as relaxed in MS2", "program": "VASP 6.6.1", "run_in": "MS2", "as_run": ["VASP strained the relaxed crystal, in MS2."], "by_quantity": ["bulk modulus: MS2, Hill's mean"], "in_general": "The cell is strained slightly along each independent direction, its atoms are relaxed, and the elastic constants are read from the stresses, in the ground state's own method and magnetic order. The moduli are Hill's means for a dense polycrystal at 0 K. They say how a perfect crystal gives at first, and nothing of when it yields or breaks. Our DFT code, VASP or ABINIT gives the forces and stresses, and our own scripts fit the constants to them. Outside our DFT code they also relax the atoms, and they correct VASP's stress for its cutoff."}, "notes": ["VASP strained the relaxed crystal, in MS2."], "caution": "Some of these results are doubtful; see the notes after them.", "values": {"bulk_modulus_in_GPa": 61, "shear_modulus_in_GPa": 28, "Young's_modulus_in_GPa": 73}, "structure": {"cell": {"a": 5.142, "c": 17.359}, "sites": [["K", "6c", 0, 0, 0.2101], ["Mg", "3a", 0, 0, 0], ["C", "6c", 0, 0, 0.4034], ["O", "18h", 0.1447, 0.8553, 0.595]], "relaxed_in": "MS2", "starting_structure": "a calculated one from the Materials Project"}, "notes_on_the_results": {"notes": ["Elastic constants in GPa (atoms relaxed under strains of about 1%, x along a and y in the plane of a and b): C₁₁ = 174, C₁₂ = 53.6, C₁₃ = 28.7, C₃₃ = 59.4, C₄₄ = 11.2, C₁₄ = −0.2.", "A polycrystal, by Hill's mean: bulk modulus 60.6 GPa, shear modulus 28.3 GPa, Young's modulus 73.4 GPa, Poisson's ratio 0.30. The crystal is so anisotropic that the mean is only a rough guide, since Reuss's and Voigt's bounds put the bulk modulus between 51.3 and 69.9 GPa and the shear modulus between 20.3 and 36.3 GPa."]}, "run_times": {"this_calculation": ["The learned potential PET-OMat, finite-difference Hessian to precondition DFT's relaxation, 5 runs (11 atoms): 10 to 12 s each on 4 vCPUs (AMD EPYC), summing to 56 s.", "VASP, MS2 relaxation in a fixed cell for the elastic constants, 5 runs (11 atoms, 196 k-points): from 64 s (2 steps) to 8.3 min (5 steps) on 16 vCPUs, summing to 25 min.", "Together these used 6.6 vCPU-hours."]}}